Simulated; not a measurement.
{"material": "ZnO with Mg on 50% of the cation sites, as a (0001) film at 0% biaxial strain", "wanted": "its permittivity, stiffness and piezoelectric constants", "series": ["ZnO with n Mg on cation sites, in a cell of 48 formula units, as a film at 0% strain: the number n changes", "ZnO with 24 Mg on cation sites, in a cell of 48 formula units, as a film: the strain changes"], "method": "Plane-wave PAW DFT in our DFT code, at 0 K, in a neutral periodic cell of 48 formula units, Zn24Mg24O48, with a smooth cutoff centred at 570 eV (510 in HSE06). Structures were searched with the learned potential PET-MAD, and relaxed on the forces of r²SCAN+rVV10. The cations are in one fixed quasi-random arrangement. The film is a bulk cell with no surfaces, whose plane is held at this strain from the same composition's stress-free wurtzite phase (positive is tensile). Its height is free. Values in r²SCAN, PBEsol and LDA are each relaxed again in that functional, on its own lattice. Gaps are between the last filled and the first empty level on four k-points that include Γ, after a search for lower electronic states, and HSE06's are on the r²SCAN+rVV10 structures. Optical permittivities and Born charges are by perturbation theory, on k-points that our DFT code refines. The ions' harmonic response, the stiffness and the Berry phases are by finite differences on a shifted 2×2×2 k-mesh.", "definitions": "Permittivities are relative and at fixed strain, stiffnesses are at fixed field, and piezoelectric constants are the proper ones. All are those of one domain, with no part from moving walls, hopping defects or a change of phase. Axis 3 is c, from a cation to the anion that it bonds along c, and the tensors are averaged about it. d33f = e33/C33 and e31f = e31 − e33·C13/C33 are a clamped film's, kt² = e33²/(e33² + ε₀·ε33·C33), and the sound speed is the longitudinal one at open circuit. Stiffnesses are the slopes of the stress in the strained state, and C13 is that of σ3. The effective polar frequency is that at which one vibration with all the Born charges' strength would give the ions' part of the permittivity. The shifts are means along axis 3, for a field or a strain along it, and linearity is tested only there. Coordinations are Hoppe's effective ones.", "known_errors": ["Mean errors of r²SCAN+rVV10 against measurements at room temperature, with marks that were set beforehand: undoped wurtzites' stiffness, 5% on 15 values (mark 10%); undoped wurtzites' piezoelectric constants, 17% on 6 values (mark 20%); undoped wurtzites' static permittivity, 8% on 5 values (mark 15%); d33 in wurtzite alloys other than AlScN, 57% on 4 values (mark 30%), which misses; their gain in d33, 37% on 6 changes with doping (mark 50%); wurtzites' optical permittivity, 12% on 11 values (mark 10%) and 37% on 5 changes with doping (mark 50%), which misses.", "For ZnO and its alloys alone, the sizes were off by these amounts: static permittivity +12 to +18% (2 values); constants e +9 to +43% (3 values); constants d +71 to +122% (2 values); stiffness −19 to +14% (5 values); optical permittivity +13 to +20% (7 values).", "Most alloys' measured values are films' or resonators', and laboratories differ by up to about half, so that error may not all be the method's. Strained films, GaN's piezoelectric constants and hosts other than AlN, GaN and ZnO weren't checked against measurements.", "Against denser k-meshes, in three alloys, the semilocal permittivities, stiffnesses and e33 moved by 0.2% at most, and the shears' e by under 2%.", "In 8 polar cells VASP, along our DFT code's patterns of shifts, differed on average by 12.6% in the ions' part of ε33, 1.2% in e33 and 0.3% in C33.", "In 12 nitride alloys, the standard deviation between two or three quasi-random arrangements was 0 to 8% in e33, 1 to 12% in d33f and 0 to 5% in ε33."], "phases": {"wurtzite": {"static_permittivity_33": {"r²SCAN+rVV10": 7.76, "r²SCAN": 7.82, "PBEsol": 8.43, "LDA": 7.97}, "static_permittivity_11": {"r²SCAN+rVV10": 6.69, "r²SCAN": 6.75, "PBEsol": 7.29, "LDA": 6.93}, "optical_permittivity_33": {"r²SCAN+rVV10": 3.47, "r²SCAN": 3.45, "PBEsol": 3.85, "LDA": 3.77}, "optical_permittivity_11": {"r²SCAN+rVV10": 3.4, "r²SCAN": 3.38, "PBEsol": 3.76, "LDA": 3.68}, "e33_C_per_m2": {"r²SCAN+rVV10": 1.54, "r²SCAN": 1.48, "PBEsol": 1.48, "LDA": 1.56}, "e31_C_per_m2": {"r²SCAN+rVV10": -0.66, "r²SCAN": -0.64, "PBEsol": -0.64, "LDA": -0.68}, "e15_C_per_m2": {"r²SCAN+rVV10": -0.46, "r²SCAN": -0.45, "PBEsol": -0.45, "LDA": -0.48}, "d33f_pm_per_V": {"r²SCAN+rVV10": 8.47, "r²SCAN": 8.09, "PBEsol": 8.5, "LDA": 8.31}, "e31f_C_per_m2": {"r²SCAN+rVV10": -1.57, "r²SCAN": -1.47, "PBEsol": -1.49, "LDA": -1.6}, "thickness_coupling_kt2_percent": {"r²SCAN+rVV10": 16.0, "r²SCAN": 14.7, "PBEsol": 14.4, "LDA": 15.5}, "C33_GPa": {"r²SCAN+rVV10": 182, "r²SCAN": 183, "PBEsol": 174, "LDA": 188}, "C11_GPa": {"r²SCAN+rVV10": 207, "r²SCAN": 206, "PBEsol": 195, "LDA": 210}, "C12_GPa": {"r²SCAN+rVV10": 119, "r²SCAN": 115, "PBEsol": 111, "LDA": 123}, "C13_GPa": {"r²SCAN+rVV10": 107, "r²SCAN": 103, "PBEsol": 100, "LDA": 111}, "C44_GPa": {"r²SCAN+rVV10": 47, "r²SCAN": 47, "PBEsol": 44, "LDA": 45}, "sound_speed_along_c_km_per_s": {"r²SCAN+rVV10": 7.08, "r²SCAN": 7.08, "PBEsol": 6.91, "LDA": 7.08}, "gap_eV": {"r²SCAN+rVV10": 2.44, "r²SCAN": 2.48, "PBEsol": 1.86, "LDA": 1.98, "HSE06": 3.71}, "lattice_constants_A": {"r²SCAN+rVV10": [3.247, 5.133], "r²SCAN": [3.254, 5.15], "PBEsol": [3.255, 5.155], "LDA": [3.215, 5.092]}, "what_explains_them_in_r²SCAN+rVV10": {"c_over_a": 1.581, "mean_u": 0.3853, "least_and_most_buckling_of_a_column_A": [0.58, 0.59], "volume_per_cation_site_A3": 23.44, "density_g_per_cm3": 4.311, "by_element": {"Zn": {"coordination": 4.0, "bond_A": 1.974, "bader_charge_e": 1.27, "born_charge_11_33_e": [1.98, 2.02], "shift_against_O_pm_per_MV_per_cm": 0.29, "shift_against_O_pm_per_percent_of_strain": 1.32}, "Mg": {"coordination": 4.0, "bond_A": 1.963, "bader_charge_e": 1.73, "born_charge_11_33_e": [1.87, 1.95], "shift_against_O_pm_per_MV_per_cm": 0.26, "shift_against_O_pm_per_percent_of_strain": 1.5}, "O": {"coordination": 4.0, "bond_A": 1.968, "bader_charge_e": -1.5, "born_charge_11_33_e": [-1.92, -1.99]}}, "mean_stress_in_the_plane_GPa": 0.0, "effective_polar_frequency_11_33_per_cm": [463, 419], "ions'_part_of_the_permittivity_33": {"linear": 4.28, "between fields of ±1 MV/cm": 4.29}, "with_the_ions_clamped": {"e33_C_per_m2": -0.39, "C33_GPa": 283}, "ions'_part_of_e33_C_per_m2": {"linear": 1.93, "between strains of ±0.5%": 1.93}}}}, "changes": {"from": "ZnO with Mg on 50% of the cation sites, stress-free", "the wurtzite phase's static permittivity along c": {"r²SCAN+rVV10": 0.0, "r²SCAN": -0.01, "PBEsol": 0.0, "LDA": 0.0, "methods_agree_on_the_sign": "too close to tell"}, "the wurtzite phase's e33, in C/m²": {"r²SCAN+rVV10": 0.0, "r²SCAN": 0.0, "PBEsol": 0.0, "LDA": 0.0, "methods_agree_on_the_sign": "too close to tell"}, "the wurtzite phase's d33 with its plane clamped, in pm/V": {"r²SCAN+rVV10": -0.03, "r²SCAN": 0.03, "PBEsol": 0.0, "LDA": 0.01, "methods_agree_on_the_sign": "too close to tell"}, "the wurtzite phase's thickness coupling kt², in %": {"r²SCAN+rVV10": 0.0, "r²SCAN": 0.0, "PBEsol": 0.0, "LDA": 0.0, "methods_agree_on_the_sign": "too close to tell"}, "the wurtzite phase's C33, in GPa": {"r²SCAN+rVV10": 0, "r²SCAN": 0, "PBEsol": 0, "LDA": 0, "methods_agree_on_the_sign": "too close to tell"}}, "r²SCAN+rVV10_structure_of_the_wurtzite_phase": {"cell_A": [[9.742, 0.0, 0.0], [0.0, 11.249, 0.0], [0.0, 0.0, 10.267]], "fractional_positions": {"Zn": "0.9989 0.9977 0.9995; 0.1690 0.2492 0.9998; 0.0014 0.0009 0.5002; 0.1645 0.2517 0.4997; 0.9999 0.1673 0.7506; 0.1687 0.4161 0.7517; 0.0000 0.6651 0.2487; 0.9994 0.4983 0.5007; 0.0011 0.6669 0.7505; 0.3337 0.1680 0.2513; 0.4997 0.4165 0.2511; 0.5019 0.2505 0.5015; 0.5008 0.9166 0.2499; 0.4979 0.9173 0.7516; 0.8321 0.2494 0.0009; 0.6651 0.0003 0.5009; 0.8335 0.2493 0.5002; 0.6662 0.1673 0.7514; 0.8330 0.4168 0.7508; 0.6646 0.4997 0.0000; 0.8327 0.9154 0.2509; 0.6695 0.5007 0.4994; 0.8330 0.7474 0.5005; 0.6674 0.6671 0.7520", "Mg": "0.9991 0.1657 0.2469; 0.1668 0.4164 0.2484; 0.9998 0.4993 0.9978; 0.1661 0.7496 0.0005; 0.1647 0.9161 0.2508; 0.1652 0.7495 0.5003; 0.1660 0.9174 0.7505; 0.3327 0.0019 0.0011; 0.4996 0.2520 0.9992; 0.3337 0.0008 0.4993; 0.3335 0.1665 0.7485; 0.5019 0.4177 0.7485; 0.3355 0.5005 0.0006; 0.4989 0.7508 0.9993; 0.3338 0.6669 0.2521; 0.3322 0.5000 0.5006; 0.5015 0.7500 0.5013; 0.3320 0.6663 0.7513; 0.6681 0.9991 0.9984; 0.6659 0.1660 0.2495; 0.8328 0.4164 0.2478; 0.8356 0.7500 0.9980; 0.6672 0.6674 0.2486; 0.8335 0.9181 0.7473", "O": "0.9994 0.9991 0.1927; 0.1659 0.2497 0.1930; 0.9998 0.1667 0.4392; 0.1670 0.4176 0.4402; 0.0003 0.0006 0.6930; 0.1668 0.2500 0.6926; 0.0001 0.1663 0.9441; 0.1682 0.4173 0.9451; 0.9998 0.4982 0.1897; 0.1678 0.7500 0.1931; 0.0001 0.6654 0.4424; 0.1678 0.9160 0.4427; 0.0009 0.4993 0.6941; 0.1674 0.7511 0.6925; 0.0010 0.6658 0.9434; 0.1681 0.9161 0.9428; 0.3316 0.0001 0.1936; 0.5005 0.2500 0.1910; 0.3335 0.1676 0.4449; 0.5000 0.4176 0.4449; 0.3316 0.0005 0.6916; 0.4997 0.2511 0.6946; 0.3352 0.1668 0.9402; 0.4992 0.4170 0.9399; 0.3329 0.5008 0.1930; 0.4997 0.7492 0.1920; 0.3335 0.6671 0.4446; 0.4992 0.9161 0.4434; 0.3348 0.5005 0.6926; 0.4991 0.7495 0.6936; 0.3328 0.6668 0.9434; 0.4991 0.9177 0.9448; 0.6671 0.0001 0.1905; 0.8324 0.2496 0.1939; 0.6666 0.1663 0.4410; 0.8338 0.4157 0.4399; 0.6658 0.0003 0.6942; 0.8330 0.2502 0.6926; 0.6651 0.1661 0.9448; 0.8328 0.4165 0.9437; 0.6666 0.5005 0.1934; 0.8335 0.7494 0.1900; 0.6660 0.6671 0.4402; 0.8332 0.9161 0.4448; 0.6677 0.5010 0.6922; 0.8338 0.7507 0.6938; 0.6668 0.6680 0.9454; 0.8327 0.9155 0.9389"}}, "run_times": ["one phase's search with PET-MAD, and its r²SCAN+rVV10 relaxations in our DFT code (96 atoms): 93 s on 4 vCPUs (AMD EPYC).", "one phase's search with PET-MAD, and its r²SCAN+rVV10 relaxations in our DFT code (96 atoms): 87 s on 8 vCPUs (AMD EPYC).", "one phase's r²SCAN+rVV10 relaxations in our DFT code as a clamped film, with starts and steps from PET-MAD (96 atoms): 123 s on 8 vCPUs (AMD EPYC).", "r²SCAN+rVV10 relaxations and responses to fields and strains, for 1 phase, in our DFT code (96 atoms): 96 s on one H200.", "the phases relaxed again in r²SCAN, in our DFT code, with steps from PET-MAD (96 atoms): 100 s on 8 vCPUs (AMD EPYC).", "r²SCAN relaxations and responses to fields and strains, for 1 phase, in our DFT code (96 atoms): 73 s on one H200.", "the phases relaxed again in PBEsol, in our DFT code, with steps from PET-MAD (96 atoms): 73 s on 8 vCPUs (AMD EPYC).", "PBEsol relaxations and responses to fields and strains, for 1 phase, in our DFT code (96 atoms): 66 s on one H200.", "the phases relaxed again in LDA, in our DFT code, with steps from PET-MAD (96 atoms): 81 s on 8 vCPUs (AMD EPYC).", "LDA relaxations and responses to fields and strains, for 1 phase, in our DFT code (96 atoms): 61 s on one H200.", "HSE06 single points in our DFT code, with a search for lower electronic states (96 atoms): 11 s on one H200."]}